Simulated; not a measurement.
{"formula": "Na6TeO6", "space_group": "R-3", "property": "Bader charges", "method": {"name": "r²SCAN, with Bader's analysis of the density", "program": "our DFT code", "known_error": "In our tests on over 100 crystals, our DFT code's and VASP's mean charges of an element differed by 0.01 e in the median, and by about 0.3 e at most, in perchlorates, where our DFT code's match a calculation with all the electrons."}, "notes": ["A Bader charge is not an oxidation state: in a salt it's usually smaller, and in an alloy it also counts how the atoms share the space.", "Our own script averages the atoms' charges, and gives any maximum of the density on a bond between two like atoms of a non-metal or metalloid to those atoms.", "The values leave out spin–orbit coupling.", "The remaining notes are on the crystal's structure and ground state.", "The gap in r²SCAN is typically 20 to 30% too narrow, by our tests."], "structure": {"cell": {"a": 8.933, "c": 7.303}, "sites": [["Na", "18f", 0.047, 0.2621, 0.6677], ["Te", "3a", 0, 0, 0], ["O", "18f", 0.0446, 0.1969, 0.1569]], "relaxed_in": "r²SCAN", "starting_structure": "a calculated one, made by putting other elements into a structure from the Materials Project or the Crystallography Open Database and relaxing it with the learned potential PET-OMat"}, "values": {"mean_charges_e": {"Na": 0.86, "Te": 3.29, "O": -1.41}, "mean_basin_volumes_Å3": {"Na": 8.8, "Te": 9.0, "O": 17.4}}, "ground_state": {"method": "r²SCAN", "program": "our DFT code", "energy_above_hull_meV_per_atom": 0, "magnetic_order": "none"}, "run_times": {"this_property": ["Our DFT code, r²SCAN single point with Bader charges (13 atoms, 275 k-points): 22 s on 4 vCPUs (Intel Xeon)."]}}